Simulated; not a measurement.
{"series": "On amorphous HfOF₂, one Hf atom takes one NMe₂ after another", "what_changes": "their number", "about": "These values are gathered from the members' own records, and the series may have further members that aren't given here. A pair of members is compared in the methods that have both. The methods disagree on it if two put it in opposite orders, each by more than any stated margin, and it's otherwise too close to tell if one is within that margin. Signs are counted likewise. A percentage is null where the mean size is within the margin. Agreement between methods doesn't show that they're right.", "quantities": [{"quantity": "the energy to take up the last ligand from its acid, in eV", "methods_and_checks": ["A model of a step in thermal atomic layer etching. Materials and reagents are varied systematically, so this pair needn't be a known or workable etch. Each value is the energy of its equation's right side less the left, so a large positive one is a very unfavourable step. What isn't in square brackets is a gas. Each gas is the one written molecule, though some would condense or form dimers, as those of Al and Ga do strongly. Plane-wave PAW DFT, with no zero-point terms. Learned potentials proposed the structures, r²SCAN+rVV10 converged them, and any other method is a single point on those. RPBE has no dispersion term, so can put a state that dispersion binds, as it does a large adsorbed molecule, far too high. This sort missed our check against the temperatures at which chlorosilanes and TiCl₄ begin to etch fluoride powders, which tests only an order. Over 17 cases, the energy of an atom's whole removal from one flat face in r²SCAN+rVV10 put 28 of 38 like pairs (74%) in the measured order, where the mark was 75% and chance gives 50%. Those cases rest on seven slabs, and no other ligand or sort of surface was tested. With two or more ligands on the atom, one search alone can miss a far lower form. "], "members": [{"member": "1", "note": "[surface] + HNMe₂ → [Hf with 1 NMe₂] + HF. It starts from a rebuilt surface, 0.24 eV below the prepared one in r²SCAN+rVV10, in which the Hf atom has moved 2.1 Å and has 6 F and 1 O as neighbours. With 1 NMe₂, 1 of the surface's own F has gone to a new site, and that state's energy includes this, on which the methods can differ much. NMe₂ is dimethylamide. Its own record lists a doubt.", "r²SCAN+rVV10": 0.54, "HSE06-D3(BJ)": 0.38, "rev-vdW-DF2": 0.46, "RPBE": 0.9, "ωB97M-V": 0.5}, {"member": "2", "note": "[Hf with 1 NMe₂] + HNMe₂ → [Hf with 2 NMe₂] + HF. It starts from a rebuilt surface, 0.24 eV below the prepared one in r²SCAN+rVV10, in which the Hf atom has moved 2.1 Å and has 6 F and 1 O as neighbours. With 1 NMe₂, 1 of the surface's own F has gone to a new site, and that state's energy includes this, on which the methods can differ much. With 2 NMe₂, 1 of the surface's own F has gone to a new site, and that state's energy includes this, on which the methods can differ much. NMe₂ is dimethylamide. Its own record lists a doubt.", "r²SCAN+rVV10": 0.74, "HSE06-D3(BJ)": 0.68, "rev-vdW-DF2": 0.75, "RPBE": 1.56, "ωB97M-V": 0.68}, {"member": "3", "note": "[Hf with 2 NMe₂] + HNMe₂ → [Hf with 3 NMe₂] + HF. It starts from a rebuilt surface, 0.24 eV below the prepared one in r²SCAN+rVV10, in which the Hf atom has moved 2.1 Å and has 6 F and 1 O as neighbours. With 2 NMe₂, 1 of the surface's own F has gone to a new site, and that state's energy includes this, on which the methods can differ much. With 3 NMe₂, 1 of the surface's own F has gone to a new site, and that state's energy includes this, on which the methods can differ much. NMe₂ is dimethylamide. Its own record lists a doubt.", "r²SCAN+rVV10": 1.34, "HSE06-D3(BJ)": 1.21, "rev-vdW-DF2": 1.26, "RPBE": 1.73, "ωB97M-V": 1.27}, {"member": "4", "note": "[Hf with 3 NMe₂] + HNMe₂ → [Hf with 4 NMe₂] + HF. It starts from a rebuilt surface, 0.24 eV below the prepared one in r²SCAN+rVV10, in which the Hf atom has moved 2.1 Å and has 6 F and 1 O as neighbours. With 3 NMe₂, 1 of the surface's own F has gone to a new site, and that state's energy includes this, on which the methods can differ much. With 4 NMe₂, 1 of the surface's own F has gone to a new site, and that state's energy includes this, on which the methods can differ much. NMe₂ is dimethylamide. Its own record lists a doubt.", "r²SCAN+rVV10": 1.78, "HSE06-D3(BJ)": 1.77, "rev-vdW-DF2": 1.84, "RPBE": 3.11, "ωB97M-V": 1.68}], "agreement": {"margin": 0.03, "all methods but RPBE": {"on_each_member's_sign": {"agree": 4, "disagree": 0}, "on_each_pair's_order": {"agree": 6, "disagree": 0}}, "all methods": {"on_each_member's_sign": {"agree": 4, "disagree": 0}, "on_each_pair's_order": {"agree": 6, "disagree": 0}}, "HSE06-D3(BJ) against r²SCAN+rVV10": {"on_each_member's_sign": {"agree": 4, "disagree": 0}, "on_each_pair's_order": {"agree": 6, "disagree": 0}, "mean_difference": -0.09, "mean_absolute_difference_as_percent_of_the_mean_size": 8.2, "mean_absolute_difference_in_changes_between_members_as_percent_of_their_mean_size": 12.0}, "rev-vdW-DF2 against r²SCAN+rVV10": {"on_each_member's_sign": {"agree": 4, "disagree": 0}, "on_each_pair's_order": {"agree": 6, "disagree": 0}, "mean_difference": -0.0225, "mean_absolute_difference_as_percent_of_the_mean_size": 5.2, "mean_absolute_difference_in_changes_between_members_as_percent_of_their_mean_size": 11.8}, "ωB97M-V against r²SCAN+rVV10": {"on_each_member's_sign": {"agree": 4, "disagree": 0}, "on_each_pair's_order": {"agree": 6, "disagree": 0}, "mean_difference": -0.0675, "mean_absolute_difference_as_percent_of_the_mean_size": 6.1, "mean_absolute_difference_in_changes_between_members_as_percent_of_their_mean_size": 4.4}, "RPBE against r²SCAN+rVV10": {"on_each_member's_sign": {"agree": 4, "disagree": 0}, "on_each_pair's_order": {"agree": 6, "disagree": 0}, "mean_difference": 0.725, "mean_absolute_difference_as_percent_of_the_mean_size": 65.9, "mean_absolute_difference_in_changes_between_members_as_percent_of_their_mean_size": 77.3}}}, {"quantity": "the energy for the atom to leave with its ligands, in eV", "methods_and_checks": ["A model of a step in thermal atomic layer etching. Materials and reagents are varied systematically, so this pair needn't be a known or workable etch. Each value is the energy of its equation's right side less the left, so a large positive one is a very unfavourable step. What isn't in square brackets is a gas. Each gas is the one written molecule, though some would condense or form dimers, as those of Al and Ga do strongly. Plane-wave PAW DFT, with no zero-point terms. Learned potentials proposed the structures, r²SCAN+rVV10 converged them, and any other method is a single point on those. RPBE has no dispersion term, so can put a state that dispersion binds, as it does a large adsorbed molecule, far too high. This sort missed our check against the temperatures at which chlorosilanes and TiCl₄ begin to etch fluoride powders, which tests only an order. Over 17 cases, the energy of an atom's whole removal from one flat face in r²SCAN+rVV10 put 28 of 38 like pairs (74%) in the measured order, where the mark was 75% and chance gives 50%. Those cases rest on seven slabs, and no other ligand or sort of surface was tested. With two or more ligands on the atom, one search alone can miss a far lower form. "], "members": [{"member": "1", "note": "[Hf with 1 NMe₂] → [vacancy] + HfF₃(NMe₂). It starts from a rebuilt surface, 0.24 eV below the prepared one in r²SCAN+rVV10, in which the Hf atom has moved 2.1 Å and has 6 F and 1 O as neighbours. With 1 NMe₂, 1 of the surface's own F has gone to a new site, and that state's energy includes this, on which the methods can differ much. Its own record lists a doubt.", "r²SCAN+rVV10": 3.75, "HSE06-D3(BJ)": 3.31, "rev-vdW-DF2": 2.85, "RPBE": 0.49, "ωB97M-V": 3.88}, {"member": "2", "note": "[Hf with 2 NMe₂] → [vacancy] + HfF₂(NMe₂)₂. It starts from a rebuilt surface, 0.24 eV below the prepared one in r²SCAN+rVV10, in which the Hf atom has moved 2.1 Å and has 6 F and 1 O as neighbours. With 2 NMe₂, 1 of the surface's own F has gone to a new site, and that state's energy includes this, on which the methods can differ much. Its own record lists a doubt.", "r²SCAN+rVV10": 4.17, "HSE06-D3(BJ)": 3.73, "rev-vdW-DF2": 3.21, "RPBE": 0.2, "ωB97M-V": 4.36}, {"member": "3", "note": "[Hf with 3 NMe₂] → [vacancy] + HfF(NMe₂)₃. It starts from a rebuilt surface, 0.24 eV below the prepared one in r²SCAN+rVV10, in which the Hf atom has moved 2.1 Å and has 6 F and 1 O as neighbours. With 3 NMe₂, 1 of the surface's own F has gone to a new site, and that state's energy includes this, on which the methods can differ much. Its own record lists a doubt.", "r²SCAN+rVV10": 4.02, "HSE06-D3(BJ)": 3.65, "rev-vdW-DF2": 3.09, "RPBE": -0.21, "ωB97M-V": 4.27}, {"member": "4", "note": "[Hf with 4 NMe₂] → [vacancy] + Hf(NMe₂)₄. It starts from a rebuilt surface, 0.24 eV below the prepared one in r²SCAN+rVV10, in which the Hf atom has moved 2.1 Å and has 6 F and 1 O as neighbours. With 4 NMe₂, 1 of the surface's own F has gone to a new site, and that state's energy includes this, on which the methods can differ much. Its own record lists a doubt.", "r²SCAN+rVV10": 3.57, "HSE06-D3(BJ)": 3.11, "rev-vdW-DF2": 2.5, "RPBE": -1.86, "ωB97M-V": 3.88}], "agreement": {"margin": 0.03, "all methods but RPBE": {"on_each_member's_sign": {"agree": 4, "disagree": 0}, "on_each_pair's_order": {"agree": 5, "disagree": 0, "too_close_to_tell": 1}}, "all methods": {"on_each_member's_sign": {"agree": 2, "disagree": 2}, "on_each_pair's_order": {"agree": 3, "disagree": 2, "too_close_to_tell": 1}}, "HSE06-D3(BJ) against r²SCAN+rVV10": {"on_each_member's_sign": {"agree": 4, "disagree": 0}, "on_each_pair's_order": {"agree": 6, "disagree": 0}, "mean_difference": -0.427, "mean_absolute_difference_as_percent_of_the_mean_size": 11.0, "mean_absolute_difference_in_changes_between_members_as_percent_of_their_mean_size": 13.0}, "rev-vdW-DF2 against r²SCAN+rVV10": {"on_each_member's_sign": {"agree": 4, "disagree": 0}, "on_each_pair's_order": {"agree": 6, "disagree": 0}, "mean_difference": -0.965, "mean_absolute_difference_as_percent_of_the_mean_size": 24.9, "mean_absolute_difference_in_changes_between_members_as_percent_of_their_mean_size": 26.1}, "ωB97M-V against r²SCAN+rVV10": {"on_each_member's_sign": {"agree": 4, "disagree": 0}, "on_each_pair's_order": {"agree": 5, "disagree": 0, "too_close_to_tell": 1}, "mean_difference": 0.22, "mean_absolute_difference_as_percent_of_the_mean_size": 5.7, "mean_absolute_difference_in_changes_between_members_as_percent_of_their_mean_size": 29.0}, "RPBE against r²SCAN+rVV10": {"on_each_member's_sign": {"agree": 2, "disagree": 2}, "on_each_pair's_order": {"agree": 4, "disagree": 2}, "mean_difference": -4.22, "mean_absolute_difference_as_percent_of_the_mean_size": 108.9, "mean_absolute_difference_in_changes_between_members_as_percent_of_their_mean_size": 327.1}}}, {"quantity": "the energy of the whole removal from this site, in eV", "methods_and_checks": ["A model of a step in thermal atomic layer etching. Materials and reagents are varied systematically, so this pair needn't be a known or workable etch. Each value is the energy of its equation's right side less the left, so a large positive one is a very unfavourable step. What isn't in square brackets is a gas. Each gas is the one written molecule, though some would condense or form dimers, as those of Al and Ga do strongly. Plane-wave PAW DFT, with no zero-point terms. Learned potentials proposed the structures, r²SCAN+rVV10 converged them, and any other method is a single point on those. RPBE has no dispersion term, so can put a state that dispersion binds, as it does a large adsorbed molecule, far too high. This sort missed our check against the temperatures at which chlorosilanes and TiCl₄ begin to etch fluoride powders, which tests only an order. Over 17 cases, the energy of an atom's whole removal from one flat face in r²SCAN+rVV10 put 28 of 38 like pairs (74%) in the measured order, where the mark was 75% and chance gives 50%. Those cases rest on seven slabs, and no other ligand or sort of surface was tested. With two or more ligands on the atom, one search alone can miss a far lower form. "], "members": [{"member": "1", "note": "[surface] + HNMe₂ → [vacancy] + HfF₃(NMe₂) + HF. It starts from a rebuilt surface, 0.24 eV below the prepared one in r²SCAN+rVV10, in which the Hf atom has moved 2.1 Å and has 6 F and 1 O as neighbours. Its own record lists a doubt.", "r²SCAN+rVV10": 4.29, "HSE06-D3(BJ)": 3.68, "rev-vdW-DF2": 3.3, "ωB97M-V": 4.38}, {"member": "2", "note": "[surface] + 2 HNMe₂ → [vacancy] + HfF₂(NMe₂)₂ + 2 HF. It starts from a rebuilt surface, 0.24 eV below the prepared one in r²SCAN+rVV10, in which the Hf atom has moved 2.1 Å and has 6 F and 1 O as neighbours. Its own record lists a doubt.", "r²SCAN+rVV10": 5.45, "HSE06-D3(BJ)": 4.78, "rev-vdW-DF2": 4.41, "ωB97M-V": 5.53}, {"member": "3", "note": "[surface] + 3 HNMe₂ → [vacancy] + HfF(NMe₂)₃ + 3 HF. It starts from a rebuilt surface, 0.24 eV below the prepared one in r²SCAN+rVV10, in which the Hf atom has moved 2.1 Å and has 6 F and 1 O as neighbours. Its own record lists a doubt.", "r²SCAN+rVV10": 6.64, "HSE06-D3(BJ)": 5.91, "rev-vdW-DF2": 5.55, "ωB97M-V": 6.72}, {"member": "4", "note": "[surface] + 4 HNMe₂ → [vacancy] + Hf(NMe₂)₄ + 4 HF. It starts from a rebuilt surface, 0.24 eV below the prepared one in r²SCAN+rVV10, in which the Hf atom has moved 2.1 Å and has 6 F and 1 O as neighbours. Its own record lists a doubt.", "r²SCAN+rVV10": 7.96, "HSE06-D3(BJ)": 7.15, "rev-vdW-DF2": 6.81, "RPBE": 5.43, "ωB97M-V": 8.0}]}, {"quantity": "the energy to take up the last ligand from another reagent, in eV", "methods_and_checks": ["A model of a step in thermal atomic layer etching. Materials and reagents are varied systematically, so this pair needn't be a known or workable etch. Each value is the energy of its equation's right side less the left, so a large positive one is a very unfavourable step. What isn't in square brackets is a gas. Each gas is the one written molecule, though some would condense or form dimers, as those of Al and Ga do strongly. Plane-wave PAW DFT, with no zero-point terms. Learned potentials proposed the structures, r²SCAN+rVV10 converged them, and any other method is a single point on those. RPBE has no dispersion term, so can put a state that dispersion binds, as it does a large adsorbed molecule, far too high. This sort missed our check against the temperatures at which chlorosilanes and TiCl₄ begin to etch fluoride powders, which tests only an order. Over 17 cases, the energy of an atom's whole removal from one flat face in r²SCAN+rVV10 put 28 of 38 like pairs (74%) in the measured order, where the mark was 75% and chance gives 50%. Those cases rest on seven slabs, and no other ligand or sort of surface was tested. With two or more ligands on the atom, one search alone can miss a far lower form. "], "members": [{"member": "1", "note": "[surface] + Ga(NMe₂)₃ → [Hf with 1 NMe₂] + GaF(NMe₂)₂. It starts from a rebuilt surface, 0.24 eV below the prepared one in r²SCAN+rVV10, in which the Hf atom has moved 2.1 Å and has 6 F and 1 O as neighbours. With 1 NMe₂, 1 of the surface's own F has gone to a new site, and that state's energy includes this, on which the methods can differ much. Its own record lists a doubt.", "r²SCAN+rVV10": -0.2, "HSE06-D3(BJ)": -0.31, "rev-vdW-DF2": -0.24, "RPBE": -0.01, "ωB97M-V": -0.2}, {"member": "2", "note": "[Hf with 1 NMe₂] + Ga(NMe₂)₃ → [Hf with 2 NMe₂] + GaF(NMe₂)₂. It starts from a rebuilt surface, 0.24 eV below the prepared one in r²SCAN+rVV10, in which the Hf atom has moved 2.1 Å and has 6 F and 1 O as neighbours. With 1 NMe₂, 1 of the surface's own F has gone to a new site, and that state's energy includes this, on which the methods can differ much. With 2 NMe₂, 1 of the surface's own F has gone to a new site, and that state's energy includes this, on which the methods can differ much. Its own record lists a doubt.", "r²SCAN+rVV10": 0.0, "HSE06-D3(BJ)": -0.01, "rev-vdW-DF2": 0.06, "RPBE": 0.65, "ωB97M-V": -0.02}, {"member": "3", "note": "[Hf with 2 NMe₂] + Ga(NMe₂)₃ → [Hf with 3 NMe₂] + GaF(NMe₂)₂. It starts from a rebuilt surface, 0.24 eV below the prepared one in r²SCAN+rVV10, in which the Hf atom has moved 2.1 Å and has 6 F and 1 O as neighbours. With 2 NMe₂, 1 of the surface's own F has gone to a new site, and that state's energy includes this, on which the methods can differ much. With 3 NMe₂, 1 of the surface's own F has gone to a new site, and that state's energy includes this, on which the methods can differ much. Its own record lists a doubt.", "r²SCAN+rVV10": 0.61, "HSE06-D3(BJ)": 0.53, "rev-vdW-DF2": 0.57, "RPBE": 0.82, "ωB97M-V": 0.57}, {"member": "4", "note": "[Hf with 3 NMe₂] + Ga(NMe₂)₃ → [Hf with 4 NMe₂] + GaF(NMe₂)₂. It starts from a rebuilt surface, 0.24 eV below the prepared one in r²SCAN+rVV10, in which the Hf atom has moved 2.1 Å and has 6 F and 1 O as neighbours. With 3 NMe₂, 1 of the surface's own F has gone to a new site, and that state's energy includes this, on which the methods can differ much. With 4 NMe₂, 1 of the surface's own F has gone to a new site, and that state's energy includes this, on which the methods can differ much. Its own record lists a doubt.", "r²SCAN+rVV10": 1.04, "HSE06-D3(BJ)": 1.08, "rev-vdW-DF2": 1.15, "RPBE": 2.2, "ωB97M-V": 0.98}], "agreement": {"margin": 0.03, "all methods but RPBE": {"on_each_member's_sign": {"agree": 3, "disagree": 0, "too_close_to_tell": 1}, "on_each_pair's_order": {"agree": 6, "disagree": 0}}, "all methods": {"on_each_member's_sign": {"agree": 2, "disagree": 0, "too_close_to_tell": 2}, "on_each_pair's_order": {"agree": 6, "disagree": 0}}, "HSE06-D3(BJ) against r²SCAN+rVV10": {"on_each_member's_sign": {"agree": 3, "disagree": 0, "too_close_to_tell": 1}, "on_each_pair's_order": {"agree": 6, "disagree": 0}, "mean_difference": -0.04, "mean_absolute_difference_as_percent_of_the_mean_size": 13.0, "mean_absolute_difference_in_changes_between_members_as_percent_of_their_mean_size": 12.0}, "rev-vdW-DF2 against r²SCAN+rVV10": {"on_each_member's_sign": {"agree": 3, "disagree": 0, "too_close_to_tell": 1}, "on_each_pair's_order": {"agree": 6, "disagree": 0}, "mean_difference": 0.0225, "mean_absolute_difference_as_percent_of_the_mean_size": 13.5, "mean_absolute_difference_in_changes_between_members_as_percent_of_their_mean_size": 12.7}, "ωB97M-V against r²SCAN+rVV10": {"on_each_member's_sign": {"agree": 3, "disagree": 0, "too_close_to_tell": 1}, "on_each_pair's_order": {"agree": 6, "disagree": 0}, "mean_difference": -0.03, "mean_absolute_difference_as_percent_of_the_mean_size": 6.5, "mean_absolute_difference_in_changes_between_members_as_percent_of_their_mean_size": 4.6}, "RPBE against r²SCAN+rVV10": {"on_each_member's_sign": {"agree": 2, "disagree": 0, "too_close_to_tell": 2}, "on_each_pair's_order": {"agree": 6, "disagree": 0}, "mean_difference": 0.552, "mean_absolute_difference_as_percent_of_the_mean_size": 119.5, "mean_absolute_difference_in_changes_between_members_as_percent_of_their_mean_size": 77.4}}}, {"quantity": "the energy of the whole removal from this site by that reagent, in eV", "methods_and_checks": ["A model of a step in thermal atomic layer etching. Materials and reagents are varied systematically, so this pair needn't be a known or workable etch. Each value is the energy of its equation's right side less the left, so a large positive one is a very unfavourable step. What isn't in square brackets is a gas. Each gas is the one written molecule, though some would condense or form dimers, as those of Al and Ga do strongly. Plane-wave PAW DFT, with no zero-point terms. Learned potentials proposed the structures, r²SCAN+rVV10 converged them, and any other method is a single point on those. RPBE has no dispersion term, so can put a state that dispersion binds, as it does a large adsorbed molecule, far too high. This sort missed our check against the temperatures at which chlorosilanes and TiCl₄ begin to etch fluoride powders, which tests only an order. Over 17 cases, the energy of an atom's whole removal from one flat face in r²SCAN+rVV10 put 28 of 38 like pairs (74%) in the measured order, where the mark was 75% and chance gives 50%. Those cases rest on seven slabs, and no other ligand or sort of surface was tested. With two or more ligands on the atom, one search alone can miss a far lower form. "], "members": [{"member": "1", "note": "[surface] + Ga(NMe₂)₃ → [vacancy] + HfF₃(NMe₂) + GaF(NMe₂)₂. It starts from a rebuilt surface, 0.24 eV below the prepared one in r²SCAN+rVV10, in which the Hf atom has moved 2.1 Å and has 6 F and 1 O as neighbours. Its own record lists a doubt.", "r²SCAN+rVV10": 3.55, "HSE06-D3(BJ)": 3.0, "rev-vdW-DF2": 2.61, "ωB97M-V": 3.69}, {"member": "2", "note": "[surface] + 2 Ga(NMe₂)₃ → [vacancy] + HfF₂(NMe₂)₂ + 2 GaF(NMe₂)₂. It starts from a rebuilt surface, 0.24 eV below the prepared one in r²SCAN+rVV10, in which the Hf atom has moved 2.1 Å and has 6 F and 1 O as neighbours. Its own record lists a doubt.", "HSE06-D3(BJ)": 3.42, "rev-vdW-DF2": 3.03, "ωB97M-V": 4.14}, {"member": "3", "note": "[surface] + 3 Ga(NMe₂)₃ → [vacancy] + HfF(NMe₂)₃ + 3 GaF(NMe₂)₂. It starts from a rebuilt surface, 0.24 eV below the prepared one in r²SCAN+rVV10, in which the Hf atom has moved 2.1 Å and has 6 F and 1 O as neighbours. Its own record lists a doubt.", "r²SCAN+rVV10": 4.43, "HSE06-D3(BJ)": 3.87, "rev-vdW-DF2": 3.48, "ωB97M-V": 4.62}, {"member": "4", "note": "[surface] + 4 Ga(NMe₂)₃ → [vacancy] + Hf(NMe₂)₄ + 4 GaF(NMe₂)₂. It starts from a rebuilt surface, 0.24 eV below the prepared one in r²SCAN+rVV10, in which the Hf atom has moved 2.1 Å and has 6 F and 1 O as neighbours. Its own record lists a doubt.", "r²SCAN+rVV10": 5.02, "HSE06-D3(BJ)": 4.42, "rev-vdW-DF2": 4.04, "ωB97M-V": 5.21}]}]}